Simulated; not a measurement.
{"formula": "LaAlO3", "space_group": "P-1", "property": "orbital make-up of the electronic states", "method": {"name": "r²SCAN, with Löwdin's projections of the states", "program": "our DFT code", "known_error": "In our tests on 61 crystals, our DFT code and VASP agreed within 0.05 eV on a centre and 1 point on a share nine times in ten, but another choice of orbitals often changes a share by 10 to 60% of itself, and typically moves a centre by 0.1 eV, or by 0.3 for an early metal's d and 0.7 for a metal's p."}, "notes": ["Our DFT code projects the states on free atoms' orbitals, made orthogonal by Löwdin's method, and our own script averages over energy, so counts and shares are approximate.", "A shell's centre is the mean energy of the middle 80% of its filled states, over all its element's atoms, and its marks are the means around their 10% and 90% points. Its count includes its share of the bonds, so a formally empty shell has one too.", "What a shell has below the lowest energy that is counted, as in the 2s bands of N, O and F, is left out, so its count can be short.", "Energies are from the valence-band top, and states are counted down to −12 eV. A shell may have gaps between its marks, so its centre is a mean and needn't be a level. Weight in a distant band can pull a mark far out, and the centre too.", "The shares of the highest filled and the lowest empty state are means over any states that are degenerate with them. Those within 0.3 eV can differ, since a flatter band nearby can outweigh that state.", "The rest of the states lies in shells that aren't named, such as most elements' outer s, or in no orbital, as between the atoms. At the lowest empty state it is so large that the named shells are a poor description. Most metals' empty p shells aren't projected on, so their neighbours' counts and shares take in part of that weight.", "The d shell of La is wide enough to take in part of the neighbours' states, so its weight in the filled states can be too high.", "The f shell of La is empty in the free atom, so its count is mixed in from other states, and its weight in the filled states depends much on the projection.", "r²SCAN puts the empty f levels of La too low, so their share of the lowest empty states can be too high.", "The remaining notes are on the crystal's structure and ground state.", "The gap in r²SCAN is typically 20 to 30% too narrow, by our tests."], "structure": {"cell": {"a": 6.81, "b": 6.87, "c": 9.718, "alpha": 70.23, "beta": 82.98, "gamma": 77.92}, "sites": [["La", "2i", 0.0654, 0.4125, 0.3349], ["La", "2i", 0.2401, 0.2462, 0.998], ["La", "2i", 0.4091, 0.7836, 0.3589], ["Al", "2i", 0.0644, 0.0248, 0.6998], ["Al", "2i", 0.2776, 0.7695, 0.9868], ["Al", "2i", 0.4078, 0.6631, 0.7103], ["O", "2i", 0.0502, 0.7236, 0.4052], ["O", "2i", 0.118, 0.5874, 0.0678], ["O", "2i", 0.143, 0.1082, 0.2628], ["O", "2i", 0.149, 0.0092, 0.8676], ["O", "2i", 0.2624, 0.9007, 0.6046], ["O", "2i", 0.2721, 0.4584, 0.7418], ["O", "2i", 0.3939, 0.8444, 0.1077], ["O", "2i", 0.3967, 0.405, 0.4103], ["O", "2i", 0.4754, 0.6904, 0.869]], "relaxed_in": "r²SCAN", "starting_structure": "a calculated one from the Alexandria database"}, "values": {"filled_shells": {"La 5d": {"electrons_per_atom": 1.1, "centre_eV": -2.09, "lower_mark_eV": -3.6, "upper_mark_eV": -0.8}, "La 4f": {"electrons_per_atom": 0.2, "centre_eV": -1.16, "lower_mark_eV": -2.8, "upper_mark_eV": -0.2}, "Al 3p": {"electrons_per_atom": 0.7, "centre_eV": -2.71, "lower_mark_eV": -3.8, "upper_mark_eV": -1.4}, "O 2p": {"electrons_per_atom": 5.0, "centre_eV": -1.64, "lower_mark_eV": -3.6, "upper_mark_eV": -0.3}}, "shares_within_0.3_eV_of_the_valence_band_top_percent": {"O 2p": 93, "La 4f": 2, "La 5d": 2, "Al 3p": 1, "the rest": 3}, "shares_within_0.3_eV_of_the_conduction_band_bottom_percent": {"La 4f": 84, "La 5d": 10, "O 2p": 1, "Al 3p": 1, "the rest": 3}, "shares_of_the_highest_filled_state_percent": {"O 2p": 92, "La 4f": 2, "La 5d": 2, "Al 3p": 1, "the rest": 3}, "shares_of_the_lowest_empty_state_percent": {"La 4f": 22, "La 5d": 14, "O 2p": 3, "Al 3p": 2, "the rest": 59}}, "ground_state": {"method": "r²SCAN", "program": "our DFT code", "energy_above_hull_meV_per_atom": 84, "magnetic_order": "none"}, "notes_on_the_results": {"notes": ["The remaining notes are on the crystal's structure and ground state.", "The crystal lies 84 meV per atom above another structure of this formula, a measured one (COD 1521190) in space group R-3c."]}, "run_times": {"this_property": ["Our DFT code, r²SCAN single point with density of states (30 atoms, 48 k-points, 486-point k-mesh for the density of states): 1.8 min on 16 vCPUs (AMD EPYC)."]}}